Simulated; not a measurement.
{"formula": "Co2ZnAl", "space_group": "P4/mmm", "property": "magnetocrystalline anisotropy and orbital moments", "method": {"name": "r²SCAN with spin–orbit coupling, in the projected form, by second variation, summed by tetrahedra", "program": "dft", "known_error": "On 20 ferromagnetic metals in our tests, given their measured structures and orders, it had the measured easy direction for 16 and the anisotropy constant within a factor of two for 10, but another order can reverse its sign. r²SCAN has no unique form for spins that can tilt. On 60 random magnets with small cells, in the DFT code but with smearing, older PAW data and coarser k-meshes, the spin–orbit part in its multicollinear form, which we trust less, differed from the projected form's by a median of 21%, and had the other sign for 6. In the projected form, second variation came within 10% of self-consistent runs for 56 of the 58 of those that had both."}, "notes": ["The anisotropy is for 0 K, and includes the dipolar energy. We haven't tested the orbital moments against measurements.", "The remaining notes are on the crystal's structure and ground state.", "r²SCAN puts the magnetic metals Cr, Fe and Co too low in energy beside many of their compounds, so one that has been made can seem unstable, most of all where that element is among its competing phases.", "r²SCAN can give a metal moments that are too large, or that the real one lacks, and can choose the wrong order."], "values": {"anisotropy_constant_MJ_per_m3": 0.4, "anisotropy_energy_meV_per_magnetic_atom": 0.057, "easy_axis": "c", "direction_is_clear_of_the_k_point_error": true, "orbital_moments_μB": {"spins along c": {"Co": 0.049}, "spins along a": {"Co": 0.044}}}, "structure": {"cell": {"a": 2.834, "c": 5.736}, "sites": [["Co", "2g", 0, 0, 0.2533], ["Zn", "1c", 0.5, 0.5, 0], ["Al", "1d", 0.5, 0.5, 0.5]], "relaxed_in": "r²SCAN", "starting_structure": "a calculated one from the Alexandria database"}, "ground_state": {"method": "r²SCAN", "program": "dft", "energy_above_hull_meV_per_atom": 88, "magnetic_order": "antiferromagnetic"}, "notes_on_the_results": {"notes": ["In the calculated order, spins are opposed in 4/5 of the Co–Co pairs at 2.83 Å and in all at 2.91 Å. The real crystal's pattern can be another.", "Spin–orbit coupling is added to the collinear state by second variation. In r²SCAN the spin moments within atomic spheres are Co ±0.90 μB.", "The easy axis is c. Spins at right angles to it, along a, cost 0.057 meV per magnetic atom more, so K = 0.397 MJ/m³, to within about 0.011 from the k-points and how they are summed.", "In meV per magnetic atom, the energy along a less that along c is made of +0.054 from spin–orbit coupling in second variation with smearing, +0.000 from removing the smearing and +0.003 from the dipolar fields between the atoms (without a sample's shape). Half the change in each element's spin–orbit energy is Co +0.055, Zn −0.001, Al +0.000. That splits what two elements cause together equally between them, and would add up to the first part if second order were exact.", "Orbital moments are means over a site's atoms, projected on orthogonalised (Löwdin) atomic orbitals, in second variation, and positive where parallel to the atom's spin.", "The dipolar part is summed over the spin density of the run without spin–orbit coupling. It leaves out each atom's field on itself, taking an atom to be all the points that lie nearest to it.", "In its projected form, r²SCAN sees the spin density only along the direction that is being tested, so a tilt of the spins away from that direction has no exchange field.", "The finest k-mesh has 4,096 points. The directions' energies are summed on it by tetrahedra, which have no smearing but converge more slowly with the k-mesh. The density, the spin and orbital moments and the elements' shares have a Gaussian smearing of 0.1 eV. The PAW data and the cutoff, of 561 eV, are the defaults of the DFT code."]}, "run_times": {"this_property": ["r²SCAN single point (8 atoms, 512 k-points, spin-polarised): 11 s on 4 vCPUs (Intel Xeon).", "NumPy and SciPy, dipolar sum over the spin density: 3 s on 4 vCPUs (Intel Xeon).", "r²SCAN single point with force-theorem magnetic anisotropy, continued from the converged state, 2 runs (8 atoms, 512 k-points, spin-polarised): 40 s and 98 s (4,096-point k-mesh for the non-self-consistent bands) on 4 vCPUs (Intel Xeon).", "Together these used 10 vCPU-minutes."]}}